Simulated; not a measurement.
{"formula": "Tl2HgCl2F2", "space_group": "I4/mmm", "property": "effective masses", "method": {"name": "r²SCAN+rVV10 without spin–orbit coupling or phonons, as the bare bands' conductivity masses, averaged over each edge's carriers at 300 K", "program": "The DFT code and BoltzTraP2 26.3.1", "known_error": "In our tests against HSE06 with spin–orbit coupling, r²SCAN's mean masses were 8% off for the electrons of 12 semiconductors and 13% off for the holes of nine, which were mostly too light."}, "notes": ["A carrier's mass is the harmonic mean over directions.", "The distance to the next band is the least at one k-point, among the states within 0.1 eV of the edge.", "Spin–orbit coupling on its heavy atoms can change the masses markedly.", "Coordinates of k are in the reciprocal axes of the conventional cell.", "The remaining notes are on the crystal's structure and ground state.", "Without spin–orbit coupling, the gap in r²SCAN+rVV10 of a halide of Tl or Pb is typically about 10% too narrow."], "structure": {"cell": {"a": 4.662, "c": 15.114}, "sites": [["Tl", "4e", 0, 0, 0.3773], ["Hg", "2a", 0, 0, 0], ["Cl", "4e", 0, 0, 0.1677], ["F", "4c", 0, 0.5, 0]], "relaxed_in": "r²SCAN+rVV10", "starting_structure": "a calculated one from the Alexandria database"}, "values": {"electron_mass_mₑ": 0.43, "electron_masses_by_direction_mₑ": {"in the ab plane": 0.93, "along c": 0.21}, "electron_density_of_states_mass_mₑ": 0.56, "effective_density_of_conduction_states_at_300_K_per_cm3": 1.1e+19, "conduction_bottom_at": "zone-boundary point k = (0, 0, 1)", "distance_to_the_next_conduction_band_eV": 3.31, "hole_mass_mₑ": 1.5, "hole_masses_by_direction_mₑ": {"in the ab plane": 1.6, "along c": 1.4}, "hole_density_of_states_mass_mₑ": 4.5, "effective_density_of_valence_states_at_300_K_per_cm3": 2.4e+20, "valence_top_at": "zone-boundary point k = (0.5, 0, 0.5)", "distance_to_the_next_valence_band_eV": 0.13}, "ground_state": {"method": "r²SCAN+rVV10", "program": "dft", "energy_above_hull_meV_per_atom": 11, "magnetic_order": "none"}, "run_times": {"this_property": ["r²SCAN+rVV10 single point with band energies (7 atoms, 75 k-points, bands at 48 k-points): 6 s on 4 vCPUs (AMD EPYC).", "r²SCAN+rVV10 single point with band energies, 5 runs (7 atoms, 75 k-points): from 6 s (bands at 136 k-points) to 20 s (bands at 320 k-points) on 16 vCPUs (Intel Xeon), summing to 50 s.", "BoltzTraP2, band interpolation and Boltzmann transport (7 atoms, 4 bands, 630 irreducible k-points): 22 s on 4 vCPUs (AMD EPYC).", "Together these used 15 vCPU-minutes."]}}